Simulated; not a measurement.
{"formula": "Ca8Ag2Bi", "space_group": "C2/m", "property": "Bader charges", "method": {"name": "r²SCAN, with Bader's analysis of the density", "program": "our DFT code", "known_error": "In our tests on over 100 crystals, our DFT code's and VASP's mean charges of an element differed by 0.01 e in the median, and by about 0.3 e at most, in perchlorates, where our DFT code's match a calculation with all the electrons."}, "notes": ["Sites are numbered by element in the order of the structure's list, and are given only where an element's atoms differ by 0.05 e or more.", "A Bader charge is not an oxidation state: in a salt it's usually smaller, and in an alloy it also counts how the atoms share the space.", "Our own script averages the atoms' charges, and gives any maximum of the density on a bond between two like atoms of a non-metal or metalloid to those atoms.", "Electrons between the atoms, as in an electride, count as an atom's unless the density has a maximum there.", "The values leave out spin–orbit coupling."], "values": {"mean_charges_e": {"Ca": 1.07, "Ag": -3.07, "Bi": -2.43}, "charges_of_unlike_sites_e": {"Ca1": 1.15, "Ca2": 1.18, "Ca3": 0.97}, "mean_basin_volumes_Å3": {"Ca": 21.9, "Ag": 62.9, "Bi": 70.5}}, "structure": {"cell": {"a": 9.449, "b": 14.168, "c": 5.746, "beta": 104.97}, "sites": [["Ca", "4g", 0, 0.2375, 0], ["Ca", "4i", 0.3803, 0, 0.1941], ["Ca", "8j", 0.2013, 0.1307, 0.5913], ["Ag", "4h", 0, 0.3135, 0.5], ["Bi", "2a", 0, 0, 0]], "relaxed_in": "r²SCAN", "starting_structure": "a calculated one from the Alexandria database"}, "ground_state": {"method": "r²SCAN", "program": "our DFT code", "energy_above_hull_meV_per_atom": 105, "magnetic_order": "none"}, "run_times": {"this_property": ["Our DFT code, r²SCAN single point with Bader charges (11 atoms, 270 k-points): 21 s on 16 vCPUs (AMD EPYC)."]}}